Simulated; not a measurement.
{"formula": "Sn3GeO8", "space_group": "Immm", "property": "point defect", "of": {"defect": "Dy on Sn's site", "site": ["Sn", "2a", 0, 0, 0]}, "method": {"name": "r²SCAN supercell at one k-point, searched from several starting structures in PBEsol, corrected for its size, and set against HSE06's band edges, with the energies of the states that are stable or nearly so from a larger supercell of 252 atoms, with the 4f electrons of Dy held in the core, as many as Dy³⁺ has", "program": "VASP 6.6.1, with our DFT code for the band edges and the permittivity, and pydefect 0.10.1 for the correction", "known_error": "This sort of defect wasn't checked systematically, but donors' levels deeper than 0.1 eV were 0.4 eV from measured ones on average, and anion vacancies' 0.6 eV; any level at which the 4f shell of Dy gains or loses an electron is missing, and so is any charge that needs one, and localised holes were up to 0.8 eV too deep; formation energies were 0.5 eV off for Schottky and Frenkel pairs, nearly all in halides, and a like calculation of neutral oxygen vacancies was 0.8 eV off; those tests had no larger supercell."}, "notes": ["The 4f electrons of Dy are held in the core, so any band edge, level or trapping that they would bring is left out.", "O₂ is taken as no richer than at 1000 K and 1 bar, and all else is at 0 K.", "Only the nearest neighbours are listed, so longer bonds may be left out. An element's sites are numbered in the order in which the structure lists them. HSE06 often makes so wide a gap too narrow, by a few tenths of an eV or, in the widest, by over 2 eV, so levels may lie further from one edge or both than is given, and one just inside the true gap may be missed. The edges' error also passes into the formation energies of charged states, and of those with a shallow or localised carrier.", "The remaining notes are on the crystal's structure and ground state.", "The gap of an oxide of Zn, Cd, In or tetravalent Sn in r²SCAN is often half the real one."], "caution": "Some of these results are doubtful; see the notes after them.", "structure": {"cell": {"a": 6.239, "b": 6.609, "c": 6.627}, "sites": [["Sn", "2a", 0, 0, 0], ["Sn", "4f", 0.2494, 0.5, 0], ["Ge", "2b", 0, 0.5, 0.5], ["O", "4g", 0, 0.3028, 0], ["O", "4h", 0, 0.2028, 0.5], ["O", "8m", 0.2675, 0, 0.1874]], "relaxed_in": "r²SCAN", "starting_structure": "an ordered model of a disordered alloy, made by putting other elements into a structure from the Materials Project or the Crystallography Open Database and relaxing it with the learned potential PET-OMat"}, "values": {"host_band_gap_eV": 2.88, "stable_charges": [0, -1], "further_charges_may_be_stable": true, "transition_levels": [{"charges": "0/-1", "above_valence_band_eV": 0.93, "below_conduction_band_eV": 1.95, "kind": "hole localised at the defect"}], "formation_energy_with_fermi_level_at_valence_band_top_eV": {"+1": 3.66, "0": 3.12, "-1": 4.05}, "formation_energy_with_fermi_level_in_mid_gap_eV": 2.62, "growth_for_these_energies": {"favours_the_defect": "most", "chemical_potentials_from_elements_at_0_K_eV": {"Dy": -8.7, "Sn": -3.41}, "in_equilibrium_with": ["the phases into which the crystal would decompose, in its place", "O₂ gas at 1000 K and 1 bar", "solid SnO₂ from the Materials Project", "solid Dy₂Ge₂O₇ from the Materials Project"]}, "unpaired_electrons_outside_4f_shells": {"0": 1, "-1": 0}, "capture_of_a_carrier": {"charge_before": 0, "captures": "electron", "zero_phonon_line_eV": 1.95, "relaxation_energy_eV": 1.12, "mean_phonon_energy_meV": 52, "huang_rhys_factor": 21.4, "classical_barrier_to_nonradiative_capture_eV": 0.15, "emission_peak_if_radiative_eV": 0.83, "emission_width_at_300_K_eV": 0.65}}, "ground_state": {"method": "r²SCAN", "program": "our DFT code", "energy_above_hull_meV_per_atom": 35, "magnetic_order": "none"}, "notes_on_the_results": {"notes": ["Charges from +1 to −1 were calculated, in a supercell of 96 atoms whose images lie 11.2 Å apart. There, at one mean-value k-point, away from Γ, VASP relaxed 24 defect structures with PBEsol, and then, with r²SCAN, the best at each charge that the defect held. A relaxation stops, often at its first step in the second functional, once it is predicted to gain under 4 meV more in the first or 8 meV in the second, and that gain is counted. One that runs out of steps may have up to 50 meV left. The size correction (after Kumagai and Oba) uses a static permittivity of 10.2 to 13.8 by axis. Each of two sites of Sn had its own search through the charges. The numbers here are for the site Sn1, on which the defect costs least in r²SCAN, to within 0.05 eV, at a charge of 0.", "Aligned by the mean electrostatic potential, HSE06's valence-band top lies 0.90 eV below r²SCAN's, and its conduction-band bottom 0.19 eV above r²SCAN's, whose gap is 1.78 eV with the supercell's settings. These values leave out spin–orbit coupling, which hardly changes the ground state's gap. Unless it is said below, a deep level stays put while those edges move, so its depth changes by that edge's shift.", "With r²SCAN, VASP also relaxed the states that are stable or nearly so in a larger supercell, of 252 atoms whose images lie 14.6 Å apart, and corrected them likewise. That changed their energies by −0.04 eV at 0 with the hole trapped and −0.05 eV at −1. The results include those changes, while the structures, the relaxation that follows a capture and any other state's energy are the first cell's. Counting from the valence-band top, the first cell alone gave (0/−1) at 0.94 eV.", "At the level (0/−1) the hole is localised on a single O (one with 1 Dy, 1 Ge and 1 Sn neighbours). Its energy is taken from the orbital that it empties, in the distorted cell with that orbital filled, since r²SCAN would spread it out, and moves with the valence-band top from r²SCAN to HSE06. It isn't known whether the defect can turn positive, since no starting structure put a second hole into the first one's distortion.", "At a charge of −1, it has 6 O at 2.12 to 2.23 Å, where Sn had 6 O at 2.00 to 2.08 Å. At a charge of 0 the defect has the localised hole. 79% of its orbital is on one O. The O's bond to Ge, of 1.86 Å, lengthens by 0.10 Å, its bond to Sn, of 2.03 Å, lengthens by 0.12 Å, and its bond to Dy, of 2.23 Å, lengthens by 0.18 Å.", "At a charge of +1 it or the atoms near it can rearrange, but the best such structure that was found misses being stable by 0.53 eV where it comes nearest: it has 6 O at 2.06 to 2.41 Å, where Sn had 6 O at 2.00 to 2.08 Å, and lies 0.5 Å off the site, and one O atom has moved 1.1 Å off its site.", "These energies put the crystal 35 meV per atom above its competing phases of other formulas, so it is taken as level with them, which narrows the chemical potentials' range or fixes them.", "At a charge of 0 the defect can capture an electron from the conduction-band bottom, which frees 1.95 eV. The atoms then move, by 3.6 amu^½ Å in mass-weighted distance, and give 1.12 eV to phonons, so the emission peaks at 0.83 eV. Of that relaxation, 0.30 eV is the correction for the cell's size, mostly for the ions' polarisation beyond it. The motion and its forces are only those within the cell. By the forces that set off that motion, the phonons' mean energy is 52 meV, and so the Huang–Rhys factor is 21. That makes the band 0.57 eV wide at half its height in the cold, and 0.65 eV at 300 K. The two states' parabolas cross 0.15 eV up, which is the classical barrier to capture without light. Any error in HSE06's gap passes into these energies. Stiff modes rule the phonons' mean energy, so the Huang–Rhys factor is a lower bound. This isn't the light of a transition within Dy's own d or f shells, which wasn't calculated. In our tests in GaN, this method's emission peaks were 0.15 to 0.9 eV too low.", "The levels on the other site are only for information, and are from r²SCAN's energies in the first supercell, counted from HSE06's valence-band top. On Sn2 it costs 0.11 eV less in mid-gap, and has (+1/0) unsettled at 0.02 eV; (0/−1) at 0.72 eV.", "By this method a hole also traps itself in the perfect crystal, by 0.24 eV, so no more than the rest of its depth binds it to the defect."]}, "run_times": {"this_property": ["Our DFT code, r²SCAN single point (12 atoms, 4×4×4 k-mesh): 4 s on 4 vCPUs (AMD EPYC).", "Our DFT code, HSE06 single point (12 atoms, 4×4×4 k-mesh): 16 s on 16 vCPUs (AMD EPYC).", "Our DFT code, r²SCAN single point with band energies (12 atoms, 5×5×5 k-mesh, bands at 4 k-points): 7 s on 4 vCPUs (AMD EPYC).", "Our DFT code, r²SCAN DFPT Γ-point phonons, permittivity and Born charges with their ground state (12 atoms, 108 k-points, further k-points of its own for the field's response): 29 s on 16 vCPUs (AMD EPYC).", "pydefect, finite-size charge corrections, 37 runs: 2 to 4 s each on 4 vCPUs, summing to 86 s.", "Its runs, timed or not, include those on the perfect crystal, and any on an element, but not those behind its hull of competing phases."]}}